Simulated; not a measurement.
{"formula": "FeAuSb6", "space_group": "C2/m", "property": "Mössbauer parameters", "of": {"nucleus": "121Sb"}, "method": {"name": "r²SCAN+rVV10", "program": "dft", "known_error": "In our tests its isomer shifts missed 16 measured ones by 0.5 mm/s on average, and its quadrupole couplings missed 83 measured ones of various elements, three of them Sb's, by 10% in the median."}, "notes": ["The parameters are for atoms at rest. Velocities are for the γ ray of 37.13 keV. The coupling is eQVzz, for the ground level's tabulated quadrupole moment Q of −543 mb (Stone, IAEA, INDC(NDS)-0833, 2021). A site's number counts its element's sites in the structure's order.", "The hyperfine field rests on the calculated magnetic order, leaves out its orbital and dipolar parts, and isn't given as a value. At Sb in Pd₂MnSb it was 15% too large (Phys. Rev. C 13, OSTI 7362589).", "The isomer shift is against InSb, from the density at the nucleus by a straight line that is fitted to the measured shifts of 16 sites. In our tests that line put InSb itself at +0.47 mm/s, and not at zero. How well it ranks similar crystals hasn't been tested.", "Spin–orbit coupling is left out, which can move the gradients at and beside Au and Sb. In our tests it moved some heavy elements' by next to nothing, and Bi's in Bi₂Se₃ by over half.", "The gradients are those of the magnetic state, whose order, uneven filling of the orbitals or slight distortion can give a site a gradient or an asymmetry that the structure's symmetry forbids.", "Where the asymmetry is near 1, the signs and Vzz's axis say little.", "The remaining notes are on the crystal's structure and ground state.", "r²SCAN puts the magnetic metals Cr, Fe and Co too low in energy beside many of their compounds, so one that has been made can seem unstable, most of all where that element is among its competing phases.", "r²SCAN+rVV10 can give a metal moments that are too large, or that the real one lacks, and can choose the wrong order."], "structure": {"cell": {"a": 13.159, "b": 9.282, "c": 9.353, "beta": 134.4}, "sites": [["Fe", "4e", 0.25, 0.25, 0], ["Au", "4f", 0.25, 0.25, 0.5], ["Sb", "4i", 0.1421, 0, 0.2915], ["Sb", "4i", 0.1766, 0, 0.0185], ["Sb", "8j", 0.0156, 0.3449, 0.8577], ["Sb", "8j", 0.1533, 0.1599, 0.6694]], "relaxed_in": "r²SCAN+rVV10", "starting_structure": "a calculated one from the Alexandria database"}, "values": {"sites": {"Sb1": {"isomer_shift_mm_per_s": -1.73, "quadrupole_coupling_mm_per_s": -2.07, "Vzz_1e21_V_per_m2": 4.71, "asymmetry": 0.86, "Vzz_axis": "along b", "contact_hyperfine_field_T": null}, "Sb2": {"isomer_shift_mm_per_s": -0.81, "quadrupole_coupling_mm_per_s": 12.4, "Vzz_1e21_V_per_m2": -28.3, "asymmetry": 0.51, "Vzz_axis": "along b", "contact_hyperfine_field_T": null}, "Sb3": {"isomer_shift_mm_per_s": -1.23, "quadrupole_coupling_mm_per_s": 7.99, "Vzz_1e21_V_per_m2": -18.2, "asymmetry": 0.16, "Vzz_axis": "towards a neighbouring Fe", "contact_hyperfine_field_T": null}, "Sb4": {"isomer_shift_mm_per_s": -1.16, "quadrupole_coupling_mm_per_s": 7.28, "Vzz_1e21_V_per_m2": -16.6, "asymmetry": 0.27, "Vzz_axis": "towards a neighbouring Fe", "contact_hyperfine_field_T": null}}, "mean_isomer_shift_mm_per_s": -1.22}, "ground_state": {"method": "r²SCAN+rVV10", "program": "dft", "energy_above_hull_meV_per_atom": 42, "magnetic_order": "ferromagnetic"}, "notes_on_the_results": {"notes": ["At Sb1 the calculation gives a contact hyperfine field of +3.2 T, counted as positive along the crystal's net spin moment.", "At Sb2 the calculation gives a contact hyperfine field of −1.8 T, counted as positive along the crystal's net spin moment.", "At Sb3 the calculation gives a contact hyperfine field of +17.9 T, counted as positive along the crystal's net spin moment.", "At Sb4 the calculation gives a contact hyperfine field of +15.3 T, counted as positive along the crystal's net spin moment.", "By Löwdin's projections, Sb2's valence shell holds 1.71 s and 3.27 p electrons, of which the p orbital along the axis of Vzz holds 1.25 electrons, and the two across it 1.01 each on average; Sb3's valence shell holds 1.74 s and 3.30 p electrons, of which the p orbital along the axis of Vzz holds 1.19 electrons, and the two across it 1.06 each on average; Sb4's valence shell holds 1.74 s and 3.31 p electrons, of which the p orbital along the axis of Vzz holds 1.18 electrons, and the two across it 1.06 each on average. These counts move charge from anions to cations, so they compare only between sites with like neighbours, and to about 0.03 electron. In our tests such counts followed large changes of a gradient, but not always those of about 10%. In a few test crystals an s electron was worth about −19 mm/s of shift, and a p electron +1."]}, "run_times": {"this_property": ["r²SCAN+rVV10 single point with electric field gradients, 2 runs (16 atoms, spin-polarised): 2.6 min (6×6×6 k-mesh) and 5.7 min (500 k-points) on 16 vCPUs (AMD EPYC).", "r²SCAN+rVV10 single point (16 atoms, 6×6×6 k-mesh, spin-polarised): 3.4 min on 16 vCPUs (AMD EPYC).", "Together these used 3.1 vCPU-hours."]}}